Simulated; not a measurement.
{"formula": "Y4RhIr", "space_group": "C2/c", "property": "magnetic moments under pressure", "method": {"name": "r²SCAN, from cells of slightly less and more volume with the shape and atoms relaxed, at 0 K", "program": "dft", "known_error": "In our tests of r²SCAN on three strongly magnetic metals, the net moment's fall with pressure was within 12% of the measured one in two of them, but three times too small in YFe₂, and in 29 crystals whose d ln m/d ln V was 1 or more, another meta-GGA found no magnetic order in half, and typically differed by a factor of two in the rest."}, "notes": ["The values leave out spin–orbit coupling."], "caution": "Some of these results are doubtful; see the notes after them.", "values": {"log_moment_slope_with_log_volume": null, "hydrostatic_bulk_modulus_GPa": 65.4}, "structure": {"cell": {"a": 8.955, "b": 13.175, "c": 6.3, "beta": 125.45}, "sites": [["Y", "8f", 0.1354, 0.181, 0.1052], ["Y", "8f", 0.1955, 0.4378, 0.2644], ["Rh", "4e", 0, 0.9986, 0.25], ["Ir", "4e", 0, 0.6355, 0.25]], "relaxed_in": "r²SCAN", "starting_structure": "a calculated one from the Alexandria database"}, "ground_state": {"method": "r²SCAN", "program": "dft", "energy_above_hull_meV_per_atom": 45, "magnetic_order": "ferromagnetic", "kind_of_order_is_decided_in_this_method": false}, "notes_on_the_results": {"notes": ["With 2% less and more volume (steps of 0.02 in ln V), and the shape and atoms relaxed, in the same magnetic order, the pressure changes by +1.37 and −1.25 GPa, which is a bulk modulus of 65.4 GPa. Each 1% of volume changes a by 0.37%, b by 0.37% and c by 0.38%, and the angles too.", "The integral of the spin density's size, which is 0.11 μB per atom, changes by −6.32% when squeezed and by +13.49% when stretched. Those make no single slope, as where the spin state changes. The squeezed side alone gives a d ln m/d ln V of 3.16 and the stretched side 6.75, and neither counts as a result.", "The remaining notes are on the crystal's structure and ground state.", "The magnetic order is undecided, since the lowest states are too close to rank with confidence. DFT often gives a metal weak moments that the real one lacks, so this one's may not be real."]}, "run_times": {"this_property": ["r²SCAN relaxation in a fixed cell, 7 runs (12 atoms, 320 k-points, spin-polarised): from 1.9 min (3 steps) to 4.4 min (4 steps) on 16 vCPUs, summing to 21 min."]}}